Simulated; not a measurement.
{"formula": "Zr2FeH5", "space_group": "P4/ncc", "property": "Bader charges", "method": {"name": "r²SCAN, with Bader's analysis of the density", "program": "our DFT code", "known_error": "In our tests on over 100 crystals, our DFT code's and VASP's mean charges of an element differed by 0.01 e in the median, and by about 0.3 e at most, in perchlorates, where our DFT code's match a calculation with all the electrons."}, "notes": ["A Bader charge is not an oxidation state: in a salt it's usually smaller, and in an alloy it also counts how the atoms share the space.", "Our own script averages the atoms' charges, and gives any maximum of the density on a bond between two like atoms of a non-metal or metalloid to those atoms.", "Electrons between the atoms, as in an electride, count as an atom's unless the density has a maximum there.", "The remaining notes are on the crystal's structure and ground state.", "r²SCAN can give a metal moments that are too large, or that the real one lacks, and can choose the wrong order.", "r²SCAN puts the magnetic metals Cr, Fe and Co too low in energy beside many of their compounds, so this crystal's energy above the hull may be too high."], "structure": {"origin_choice": 2, "cell": {"a": 6.895, "c": 5.692}, "sites": [["Zr", "8f", 0.0879, 0.9121, 0.25], ["Fe", "4c", 0.25, 0.25, 0.013], ["H", "4b", 0.75, 0.25, 0], ["H", "16g", 0.0309, 0.1634, 0.0736]], "relaxed_in": "r²SCAN", "starting_structure": "a calculated one from the Materials Project"}, "values": {"mean_charges_e": {"Zr": 1.68, "Fe": -0.01, "H": -0.67}, "mean_basin_volumes_Å3": {"Zr": 13.5, "Fe": 13.1, "H": 5.5}}, "ground_state": {"method": "r²SCAN", "program": "our DFT code", "energy_above_hull_meV_per_atom": 65, "magnetic_order": "antiferromagnetic"}, "run_times": {"this_property": ["Our DFT code, r²SCAN single point with Bader charges (32 atoms, 300 k-points, spin-polarised): 48 s on 16 vCPUs (AMD EPYC)."]}}